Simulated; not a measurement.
{"step": "Al(CH3CH(CH2)CH3)3* + CuI* → Al(CH3CH(CH2)CH3)3I* + Cu*", "abbreviations": {"CH3CH(CH2)CH3": "isobutyl, C4H9"}, "face": "θ-CuAl₂(001)", "about": "Part of a network of reactions for the thermal atomic layer deposition of CuAl2 on itself. The slab was cut from the crystal at rev-vdW-DF2's lattice (a = 6.044, c = 4.870 Å), and is 7.1 Å thick, with its lowest 55% of atoms held and Al outermost. In rev-vdW-DF2 it had the lowest surface energy of 29 endings of 9 low-index faces that aren't polar, each in its smallest cell, at chemical potentials midway between those of the film's equilibria with its two neighbouring solids. In rev-vdW-DF2's tests of this slab with Cl, CO and an adatom, a finer k-mesh than the energies' moved an energy of adsorption by up to 0.07 eV (5.8%), a wider cell (where the site was the same) by 0.02 eV (1.8%), and more held layers by 0.10 eV (8.0%), where the percentages are of those energies' mean size. The film is taken to be this form of the crystal, though it may grow in another, or be amorphous.", "method": "Plane-wave PAW DFT in our DFT code. rev-vdW-DF2 made the structures and vibrations, from starts that learned potentials proposed, and r²SCAN+rVV10, optB88-vdW and RPBE are single points on those structures. optB88-vdW is close kin to rev-vdW-DF2, so their agreement shows little, and RPBE has no dispersion, so it binds large fragments too weakly. A star marks what is adsorbed. Each fragment is alone in its cell on a clean face, where a film that grows is crowded and rough. Energies are electronic, with no zero-point energy unless they say so. The slab is Al80Cu30, with its lowest 60 atoms held, in a cell of 1.83 nm² by 27.5 Å, with a dipole correction. Its k-mesh is 2×2 shifted for structures and 3×3 for energies, which are extrapolated from a Gaussian smearing of 0.2 eV. Each energy had a search for lower electronic states. rev-vdW-DF2's also tested for a magnet, and the other methods have spin only where it found one. Wavenumbers are with the slab held still, so by the reduced mass the stretch of a bond to one of its atoms is too low, by up to about half where that atom is much the lighter. Reactants and products are each at their lowest found, and apart, from runs that aren't among those timed here. For a metal complex that any cycle doses, a whole silane, H2, O2, O3 and N2O, that is only among the forms in which it lands from the gas. Atoms count as bonded within 1.22 times the sum of their covalent radii plus 0.1 Å, and hollows of different stacking aren't told apart.", "search": "The learned potential PET-MAD began 36 scans and 80 guesses with the bonds half made, and refined the lowest. Another learned potential climbed from 32 copies of the lowest tops. DFT tried 3 of the lowest paths, and a lower one may exist. Moves between sites and conformers are taken to be faster than the step. One calculator jumped between all these structures, which is the likely cause of any warning on its trajectory's energy.", "known_errors": ["Against 15 barriers of small molecules on Ru, Rh, Ir and NiAl, derived from measurements (three are those of functionals that match molecular beams, one of them RPBE), the mean absolute error was 0.41 eV (46% of the mean size) in rev-vdW-DF2, 0.50 (55%) in r²SCAN+rVV10, 0.35 (39%) in optB88-vdW and 0.16 (18%) in RPBE. On average rev-vdW-DF2 put the 7 from the gas 0.56 eV (77%) too low, the 5 splittings on the surface 0.29 eV (31%) too low and the 3 recombinations 0.28 eV (22%) too high. In rev-vdW-DF2, 29 differences between them of over 0.2 eV (0.87 on average) were 58% off, and 86% had the right sign. So rev-vdW-DF2 missed our pass mark (0.2 eV and 25%, with differences under 50% off and 85% right in sign). RPBE met it. Trends between faces are barely tested. No measured case had a halogen, a precursor or a large ligand, or was on Mo or a silicide.", "In all 26 whole reactions that were checked against tabulated enthalpies (of metal halides, carbonyls and RuO₄), all four methods put the way from the gaseous precursor to the film too far uphill, by a mean 1.6 to 1.9 eV a molecule (47% to 57% of the mean size). Their spread doesn't show this error, and how it's shared among the steps is unknown.", "A random 162 steps were searched again on PET-MAD alone, about three times as hard and from another seed. In rev-vdW-DF2 its top was over 0.1 eV lower (about 14% of a typical barrier) in 24, and that much higher in 11. Only 10 of the lower ones were converged saddles that lead to the products, and those were at most 0.5 eV lower.", "As a test of the program alone, VASP made r²SCAN+rVV10 single points on the same structures for 1099 steps of smaller fragments without spin. Its barriers differed from our DFT code's by a mean 0.004 eV (0.6% of their mean size), and by at most 0.03."], "outcome": "On the lowest proposed path DFT couldn't converge this step's saddle, so the barrier is only an estimate, which may be too high or too low. The top is no stationary point: DFT relaxed it with its reacting coordinates held where PET-MAD's path was highest, and with springs on any other bond within the adsorbate that was about to part. ", "reaction_energy_eV": {"rev-vdW-DF2": 0.27, "r²SCAN+rVV10": 0.27, "optB88-vdW": 0.16, "RPBE": 0.31, "range": "0.15 eV, 59% of their mean size (0.11 eV without RPBE)", "signs": "agree"}, "in_rev-vdW-DF2": {"apart": {"Al(CH3CH(CH2)CH3)3*": "Al to 2 Al; C to 1 Al", "CuI*": "Cu to 4 Al and 1 Cu; I to 1 Al", "Al(CH3CH(CH2)CH3)3I*": "I to 1 Al", "Cu*": "Cu to 4 Al and 2 Cu"}, "at_the_top": {"bonds_to_the_slab_Å": {"Al1–Al(s)": [2.85, 3.06], "C15–Al(s)": [2.08], "Cu41–Al(s)": [2.35, 2.45, 2.45], "I42–Al(s)": [2.89]}, "own_bonds_Å": {"Al1–C2": 2.02, "C2–C5": 1.54, "C5–C7": 1.53, "C5–C11": 1.53, "Al1–C15": 2.44, "Al1–H17": 2.01, "C15–C18": 1.56, "C18–C20": 1.53, "C18–C24": 1.53, "Al1–C28": 2.04, "C28–C31": 1.53, "C31–C33": 1.53, "C31–C37": 1.53, "Al1–I42": 2.62}, "bader_charge_e": -1.95, "bader_charges_e": {"Al1": 1.98, "C2": -0.62, "C5": 0.08, "C7": 0.02, "C11": 0.03, "C15": -0.73, "C18": 0.07, "C20": 0.01, "C24": 0.02, "C28": -0.63, "C31": 0.07, "C33": 0.02, "C37": 0.02, "Cu41": -0.91, "I42": -0.7}, "work_function_eV": {"clean": 4.06, "with_it": 4.11}, "largest_move_of_a_slab_atom_Å": 0.71}}, "notes": ["Whatever has over nine atoms other than H is in a wider cell than the rest. Each energy is taken against its own cell's clean slab.", "Past the top further bonds part, to give Al(CH3CH(CH2)CH3)2I* + Cu* + CH3CH(CH2)CH3*, so the path doesn't end at the equation's products, and any backward rate follows only from detailed balance."], "doubts": ["Some of these results are doubtful; see the notes after them."], "notes_on_the_results": {"doubts": ["Cu* moves distant atoms of the slab by up to 0.63 Å, so its energy may include a change of the face itself."]}, "run_times": ["a search for a fragment's poses with the learned potential PET-MAD (150 atoms): 2,524 s on 16 vCPUs (AMD EPYC).", "a search for a step's saddles with the learned potential PET-MAD (152 atoms): 5,727 s on 16 vCPUs (AMD EPYC).", "rev-vdW-DF2 search for a saddle and its ends in our DFT code, with the learned potential PET-MAD choosing the steps (152 atoms): 5,201 s on 16 vCPUs (AMD EPYC).", "rev-vdW-DF2 relaxation of a slab in our DFT code (110 atoms): 31 s on 16 vCPUs (AMD EPYC).", "rev-vdW-DF2 single point on a slab in our DFT code, with a search for lower electronic states, 3 runs (110 to 152 atoms): 26 to 293 s each on 16 vCPUs (AMD EPYC).", "r²SCAN+rVV10 single point on a slab in our DFT code, with a search for lower electronic states, 2 runs (110 to 152 atoms): 165 to 260 s each on 16 vCPUs (AMD EPYC).", "optB88-vdW single point on a slab in our DFT code, with a search for lower electronic states, 2 runs (110 to 152 atoms): 61 to 117 s each on 16 vCPUs (AMD EPYC).", "RPBE single point on a slab in our DFT code, with a search for lower electronic states, 2 runs (110 to 152 atoms): 47 to 84 s each on 16 vCPUs (AMD EPYC).", "searches for saddles and their ends with a learned potential, and not DFT (152 atoms): 31 s on one shared H100.", "rev-vdW-DF2 force constants of an adsorbate by finite differences in our DFT code, 7 runs (152 atoms): 912 to 2,222 s each on 16 vCPUs (AMD EPYC, Intel Xeon)."]}